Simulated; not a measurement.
{"film": "amorphous Ga–Zn oxide (Ga:Zn = 1:5)", "defect": "one H in an oxygen vacancy", "method": "Plane-wave PAW DFT in VASP 6.6.1, with the potentials In_d, Ga_d_GW, Zn, O and H, at 450 eV, in a periodic amorphous cell of about 72 metal atoms, made self-consistent at the one k-point (¼, ¼, ¼). Each run begins with a rough one in PBEsol, which in a charged cell gives a BRMIX warning, as it starts from neutral atoms. Every run is a single point at a structure that r²SCAN relaxed in our DFT code, in a cell that a learned potential had quenched. A defect's structure is a minimum from a search about one site. It needn't be the lowest there, nor its charge the stable one. The cell has one defect for about 100 O, and a uniform background cancels any charge. Its O are matched to the perfect film's by the least movement, which also names any vacant site, and a distance from the defect is from the nearest of that site and its H. r²SCAN and LAK are meta-GGAs, and HSE06 is a screened hybrid. A quadrupole coupling, as NMR sees it, is C_Q = eQV_zz/h, where V_zz is the largest principal value in size of the electric field gradient at the nucleus, with the atoms at rest and no spin. η is that tensor's asymmetry, from 0 to 1, and near 1 the sign of C_Q means little. Q is 2.85783 for ²H, −25.58 for ¹⁷O, 772 for ¹¹⁵In, 107 for ⁷¹Ga and 122 for ⁶⁷Zn, in mb (Pyykkö, Mol. Phys. 116, 1328, 2018), the last good to 8%. The cores are frozen, so their polarisation is left out. The atoms described are any H, any hydroxyl's O, the nearest metal to any H on metal and, where electrons are trapped, the nearby metal or pair of metals whose spheres gain most s electrons in r²SCAN. Beside an H, those must also match the metals that hold the electrons in our DFT code. If that leaves no O or no metal, the most changed one is added, which is that within 4 Å whose 1s level the defect moves most, up or down. In, Ga and Zn count as bonded to O within 2.65, 2.35 and 2.5 Å, and to H within 2.45, 2.2 and 2.25, and H to O within 1.3.", "film's_making": "The film is modelled by 7 cubic, periodic and stoichiometric cells of 150 atoms, with no surface and no hydrogen of their own. A learned potential cooled each from a melt, at 30 K/ps from 1,900 to 700 K, at no pressure. Most compositions were cooled more slowly, but those like this one then tend to crystallise. 1 more of this film's cells was dropped for beginning to crystallise. r²SCAN relaxed the cells to zero pressure, though a cube keeps a shear stress of about 1 GPa, and aged them: it put a vacancy (neutral, and +2) or a proton at each O, or a hydride beside each metal atom, relaxed, undid that and relaxed again, and kept any form that was over 0.04 eV lower with no O–O or metal–metal bond. A wider search can still find lower ones. A sputtered or ALD film isn't made so, and its structure may differ.", "known_errors": "Against PySCF's r²SCAN with all electrons in 11 small molecules, the gradients at In, Ga and Zn were on average 10 to 12% too small with the usual potentials, and 2 to 4% with semicore ones, which free the next s and p shells. With either they were about 4% too small at O, and 3% too large at H. In four cells of amorphous InGaZnO₄, semicore potentials raised In's by 10%, Ga's by 9% and Zn's by 4%. No value here is corrected for that. In five defects' cells with the usual potentials, a cutoff of 600 eV or four k-points moved an element's in r²SCAN by under 1% on average. No larger cell was tried, and no second code has repeated a film.", "lab_check": "Against seven measured couplings of Zn, Ga and O in crystalline oxides and hydroxides, r²SCAN's median miss was 20%, which misses our bar of 15%, LAK's 20% and HSE06's 18%. r²SCAN's were 20 to 26% too small at three Ga, 43% at the one Zn, and up to 17% too large at three O. With semicore potentials, which we tried afterwards, its median miss was 18%. We found none at In or H, or in a film.", "series": "Quadrupole couplings: single H atoms in oxygen vacancies in amorphous Ga–Zn oxide (Ga:Zn = 1:5)", "cell": {"name": "cell 5, site 117", "atoms_with_no_defect": "Ga12 Zn60 O78", "side_Å": 12.34, "film's_density_g/cm³": 5.27}, "charge": "+1", "hydrogen_is": "H on metal", "metals_about_the_vacant_site_in_the_perfect_film": "Zn4", "atoms_within_4_Å_of_the_defect_or_described_below,_by_their_numbers_in_this_cell,_xyz_in_Å": "the vacant site: 0.11 0.17 -0.22; H 149: 0.00 0.00 0.00; Zn 19: -0.20 0.56 1.52; Zn 52: 0.41 -1.74 -0.46; Zn 44: 2.36 0.43 -1.42; Zn 56: -0.74 1.48 -2.48; O 137: 2.71 1.04 0.37; O 72: 1.19 1.67 -2.41; O 94: -2.31 0.52 -1.93; O 79: 2.37 -1.48 -1.29; O 82: -1.07 -2.25 -1.68; Zn 58: -2.92 0.79 0.10; O 117: 0.01 -0.62 3.03; O 95: -1.67 -2.34 1.27; Zn 60: 1.74 2.70 0.66; O 109: -2.12 1.40 1.85; O 134: 1.04 -2.84 1.03; O 122: 0.51 2.36 2.18; Zn 39: -2.63 -2.17 -0.34; Zn 53: 1.46 -1.81 2.61; O 140: -1.11 3.30 -1.85; Zn 47: -2.07 -1.19 -2.97; Zn 31: -2.06 -1.62 2.90", "nuclei": [{"nucleus": "²H of atom 149", "is": "an H on metal", "neighbours_(and_how_many_O_each_metal_has)": "Zn at 1.63 Å (3 O), Zn at 1.85 Å (3 O); nearest O at 2.93 and 3.01 Å", "C_Q_MHz": {"r²SCAN": 0.058, "LAK": 0.059, "HSE06": 0.06}, "η": {"r²SCAN": 0.3, "LAK": 0.29, "HSE06": 0.31}}, {"nucleus": "¹⁷O of atom 95", "is": "the most changed O within 4 Å", "neighbours_(and_how_many_O_each_metal_has)": "Zn at 1.82 Å (4 O), Zn at 1.88 Å (4 O), Zn at 1.92 Å (4 O)", "from_the_defect_Å": 3.14, "in_the_perfect_film": "Zn at 1.86 Å (4 O), Zn at 1.93 Å (4 O), Zn at 1.96 Å (4 O), Zn at 2.16 Å (4 O)", "moved_from_there_Å": 0.16, "in_the_perfect_film_in_r²SCAN": {"C_Q_MHz": 3.21, "η": 0.58}, "C_Q_MHz": {"r²SCAN": 4.5, "LAK": 4.22, "HSE06": 4.62}, "η": {"r²SCAN": 0.32, "LAK": 0.33, "HSE06": 0.33}}, {"nucleus": "⁶⁷Zn of atom 19", "is": "the nearest metal to an H on metal", "neighbours": "O at 1.92, 2.05 and 2.12 Å; H at 1.63 Å; nearest metal Zn at 2.95 Å", "from_the_defect_Å": 1.63, "in_the_perfect_film": "O at 1.90, 1.93, 1.99 and 2.12 Å; nearest metal Zn at 2.87 Å", "moved_from_there_Å": 0.17, "in_the_perfect_film_in_r²SCAN": {"C_Q_MHz": 23.9, "η": 0.61}, "C_Q_MHz": {"r²SCAN": 22.4, "LAK": 22.8, "HSE06": 23.1}, "η": {"r²SCAN": 0.76, "LAK": 0.75, "HSE06": 0.78}}], "other_atoms_within_4_Å": {"columns": "the atom (and its neighbours), its distance from the defect in Å, C_Q in MHz in the perfect film in r²SCAN, the same here in r²SCAN, LAK and HSE06, and η here in r²SCAN", "rows": ["Zn 52 (3 O and 1 H, was 4 O) 1.85 27.1 -20.9 -21.2 -21.6 0.49", "Zn 44 (4 O) 2.56 22.5 23.5 23.9 23.8 0.39", "Zn 56 (4 O) 2.74 32.0 -24.9 -25.2 -26.1 0.99", "O 137 (GaZn2) 2.81 3.37 3.57 3.25 3.74 0.64", "O 72 (GaZn3) 2.86 4.04 3.82 3.60 3.96 0.67", "O 94 (Zn4) 2.98 1.60 -1.71 -1.61 -1.76 0.03", "O 79 (GaZn3, was GaZn2) 3.00 5.08 2.60 2.47 2.68 0.42", "O 82 (Zn4) 3.01 2.15 -1.89 -1.77 -1.96 0.69", "Zn 58 (4 O) 3.03 21.7 22.4 22.9 22.7 0.73", "O 117 (Zn4) 3.09 -2.56 -2.69 -2.53 -2.80 0.52", "Zn 60 (4 O) 3.14 29.1 28.8 29.3 29.2 0.58", "O 109 (GaZn3) 3.14 3.42 -3.50 -3.39 -3.58 0.85", "O 134 (Zn4) 3.20 1.91 2.55 2.46 2.60 0.49", "O 122 (GaZn3) 3.25 2.80 2.85 -2.69 2.97 0.96", "Zn 39 (4 O) 3.43 13.7 -12.7 -12.9 -13.1 0.88", "Zn 53 (3 O) 3.49 52.0 52.6 53.6 53.1 0.20", "O 140 (Zn4) 3.73 -2.22 -2.52 -2.37 -2.63 0.46", "Zn 47 (4 O) 3.76 19.1 -18.1 -18.3 -19.0 0.80", "Zn 31 (4 O) 3.91 -40.4 -46.4 -46.7 -49.0 0.25"]}, "run_times": ["r²SCAN ground state, with core levels and field gradients, in VASP, 2 runs (150 atoms): 395 to 447 s each on 16 vCPUs (AMD EPYC).", "LAK ground state, with core levels and field gradients, in VASP (150 atoms): 393 s on 16 vCPUs (Intel Xeon).", "HSE06 ground state, with core levels and field gradients, in VASP (150 atoms): 2,946 s on 16 vCPUs (AMD EPYC)."]}